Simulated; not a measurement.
{"formula": "MgNiRhSb", "space_group": "F-43m", "property": "Mössbauer parameters", "of": {"nucleus": "121Sb"}, "method": {"name": "r²SCAN", "program": "dft", "known_error": "In our tests its isomer shifts missed 16 measured ones by 0.5 mm/s on average, and its quadrupole couplings missed 83 measured ones of various elements, three of them Sb's, by 10% in the median."}, "notes": ["The parameters are for atoms at rest. Velocities are for the γ ray of 37.13 keV.", "The isomer shift is against InSb, from the density at the nucleus by a straight line that is fitted to the measured shifts of 16 sites. In our tests that line put InSb itself at +0.47 mm/s, and not at zero. How well it ranks similar crystals hasn't been tested.", "The values leave out spin–orbit coupling."], "values": {"sites": {"Sb": {"isomer_shift_mm_per_s": 3.49, "quadrupole_coupling_mm_per_s": 0}}}, "structure": {"cell": {"a": 6.226}, "sites": [["Mg", "4a", 0, 0, 0], ["Ni", "4c", 0.25, 0.25, 0.25], ["Rh", "4d", 0.75, 0.75, 0.75], ["Sb", "4b", 0.5, 0.5, 0.5]], "relaxed_in": "r²SCAN", "starting_structure": "a calculated one from the Open Quantum Materials Database"}, "ground_state": {"method": "r²SCAN", "program": "dft", "energy_above_hull_meV_per_atom": 143, "magnetic_order": "none"}, "notes_on_the_results": {"notes": ["By Löwdin's projections, Sb's valence shell holds 1.56 s and 3.84 p electrons. These counts move charge from anions to cations, so they compare only between sites with like neighbours, and to about 0.03 electron. In a few test crystals an s electron was worth about −19 mm/s of shift, and a p electron +1."]}, "run_times": {"this_property": ["r²SCAN single point with electric field gradients, 2 runs (4 atoms): 34 s (19×19×19 k-mesh) and 64 s (25×25×25 k-mesh) on 4 vCPUs (Intel Xeon).", "r²SCAN single point (4 atoms, 15×15×15 k-mesh): 25 s on 4 vCPUs (Intel Xeon).", "Together these used 8.2 vCPU-minutes."]}}